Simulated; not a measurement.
{"formula": "NaPd2Ge2", "space_group": "I4/mmm", "property": "optical response and colour of a metal", "method": {"name": "r²SCAN", "program": "dft", "known_error": "In our tests on 21 metals, its reflectance near 633 nm missed the measured one by 4 percentage points in the median, but by 19 to 28 in copper, TiN and AuAl₂, and in an earlier test by 38 in VN."}, "notes": ["The spectrum is that of independent particles, without local fields or spin–orbit coupling. The free electrons' damping isn't calculated, but taken as 0.1 eV. The transitions between bands are smeared by 0.1 eV, and their lifetimes, which would smooth peaks and dips, are left out.", "A reflectance is a flat surface's at normal incidence, and the colour is that of its mirror reflection in daylight. They and ε are means over polarisations. The film is free-standing and has that mean ε, and the sunlight is AM1.5G. The sphere is far smaller than the wavelength, and a value for a range is a mean over photon energy. The dip is the lowest clear local minimum from 390 to 750 nm, and its place is only rough.", "The lowest plasmon is taken as the first energy at which ε₁ rises through zero with an ε₂ under 2, or under 5 if that zero is sharp. The strongest peak of energy loss can lie far higher. Over 8 eV ε₁ often grazes zero, so the plasmon can be many eV wide, and another zero could have counted. Its energy hasn't been tested against measurement."], "structure": {"cell": {"a": 4.278, "c": 10.092}, "sites": [["Na", "2a", 0, 0, 0], ["Pd", "4d", 0, 0.5, 0.25], ["Ge", "4e", 0, 0, 0.3763]], "relaxed_in": "r²SCAN", "starting_structure": "a calculated one from the Alexandria database"}, "values": {"unscreened_plasma_energy_of_free_electrons_eV": 5.47, "polarisation_of_plasmon_and_onset": "none, as they are those of the mean ε", "lowest_plasmon_eV": 15.1, "interband_onset_eV": null, "reflectance_percent": {"450 nm": 53, "550 nm": 52, "633 nm": 60, "650 nm": 60}, "permittivity_at_633_nm": {"ε1": -6.8, "ε2": 11}, "dip_in_reflectance": {"wavelength_nm": 520, "reflectance_percent": 50}, "interband_ε2": {"0.5 eV": 59, "0.75 eV": 35, "1 eV": 21, "1.25 eV": 22, "1.5 eV": 15, "2 eV": 10, "3 eV": 7.0, "5 eV": 5.4}, "plasmonic_quality_−ε1/ε2_at_633_nm": 0.62, "colour_CIELAB": {"L*": 78, "a*": 5, "b*": 1, "C*": 5}, "sunlight_absorbed_by_an_opaque_piece_percent": 35, "daylight_through_a_10_nm_film_percent": 40, "width_of_hyperbolic_range_eV": 0.0, "absorption_of_a_small_sphere_in_water_um2_per_um3": {"400 to 700 nm": 27, "700 to 1350 nm": 6.6}, "mean_interband_ε2_from_800_to_2500_nm": 27}, "ground_state": {"method": "r²SCAN", "program": "dft", "energy_above_hull_meV_per_atom": 4, "magnetic_order": "none"}, "notes_on_the_results": {"notes": ["The free electrons' plasma energy is 5.47 eV (5.4 across c and 5.6 along c). The mean ε₁ first rises through zero at 3.69 eV, but with an ε₂ of 5.9 that is too damped to count as a plasmon. The lowest zero that is sharp, or has little loss, is the plasmon at 15.10 eV.", "Up to 8 eV, the mean ε₂ of the transitions between bands has a local peak of 7.9 at 4.2 eV. It is already over 1 at 0.3 eV, the lowest energy that is looked at, so no onset is given. A clear window, in which it stays under 1 just above the plasmon, is looked for only where the plasmon lies under 5 eV.", "At 633 nm, by axis, ε is −3.7 + 11i across c and −13 + 9.9i along c. Depending on the polarisation, it reflects 52% across c and 74% along c, a contrast of 22 points.", "Between 0.5 and 5 eV, a small sphere of it in water absorbs with its most prominent peak at 3.60 eV, where its cross-section for each volume is 55 μm² per μm³ and ε is −1.7 + 4.0i for the polarisation that absorbs most. By 5 eV that cross-section has risen further, to 85. The sphere's plasmon needs ε₁ near −3.5 and a small ε₂.", "From 3.49 eV to 3.82 eV, ε₁ is negative for one polarisation and positive for another, and that is the widest of several such stretches. But to count as hyperbolic it has to be larger in size than ε₂ in both, and no such range is 0.05 eV wide. Within that stretch it comes nearest at 3.77 eV, where ε is 0.94 + 7.3i across c and −0.51 + 3.6i along c."]}, "run_times": {"this_property": ["r²SCAN single point with independent-particle optics (5 atoms, 600 k-points, 76 bands, k·p interpolation between the k-points): 29 s on 4 vCPUs (AMD EPYC)."]}}